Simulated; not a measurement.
{"formula": "CsCdP3O9", "space_group": "Pnma", "property": "point defect", "of": {"defect": "Cd vacancy"}, "method": {"name": "HSE06 supercell at one k-point, with the atoms held where r²SCAN left them after a search in PBEsol, and corrected for its size", "program": "VASP 6.6.1, with our DFT code for the band gap and the permittivities, and pydefect 0.10.1 for the correction", "known_error": "This sort of defect wasn't checked systematically, but donors' levels deeper than 0.1 eV were 0.3 eV from measured ones on average, and anion vacancies' 0.5 eV; it binds localised holes less deeply than our study in r²SCAN, by up to 2 eV in the widest gaps."}, "notes": ["Charges from +4 to −2 were calculated, in a supercell of 112 atoms whose images lie 12.2 Å apart. There, at one mean-value k-point, away from Γ, VASP relaxed 52 defect structures with PBEsol, and then, with r²SCAN, the best at each charge that the defect held. A relaxation stops, often at its first step in the second functional, once it is predicted to gain under 4 meV more in the first or 8 meV in the second, and that gain is counted. One that runs out of steps may have up to 50 meV left. The size correction (after Kumagai and Oba) uses a static permittivity of 5.2 to 6.8 by axis.", "The remaining notes are on the crystal's structure and ground state.", "The gap in r²SCAN is typically 20 to 30% too narrow, by our tests."], "caution": "Some of these results are doubtful; see the notes after them.", "structure": {"cell": {"a": 9.622, "b": 7.533, "c": 12.69}, "sites": [["Cs", "4c", 0.1141, 0.25, 0.0838], ["Cd", "4c", 0.4857, 0.25, 0.7212], ["P", "4c", 0.2042, 0.25, 0.5412], ["P", "8d", 0.2479, 0.0517, 0.3506], ["O", "4c", 0.0966, 0.25, 0.6237], ["O", "4c", 0.293, 0.25, 0.3159], ["O", "4c", 0.3553, 0.25, 0.5681], ["O", "8d", 0.121, 0.049, 0.8679], ["O", "8d", 0.1431, 0.5143, 0.2744], ["O", "8d", 0.1735, 0.0852, 0.4624]], "relaxed_in": "r²SCAN", "starting_structure": "a measured one from the Crystallography Open Database"}, "values": {"stable_charges": null, "transition_levels": null}, "ground_state": {"method": "r²SCAN", "program": "our DFT code", "energy_above_hull_meV_per_atom": 0, "magnetic_order": "none"}, "notes_on_the_results": {"notes": ["VASP then ran HSE06 on four of the defect's structures and on the perfect cell, with the atoms held. Those are the states that were stable in r²SCAN or might become so, and the hybrid hasn't tested any other charge. The valence-band top is the perfect cell's highest level, moved by r²SCAN's step from its k-point to the true top, and the gap of 6.4 eV is HSE06's by our DFT code.", "Its levels in HSE06 aren't settled, since not every run finished soundly.", "Counting from the valence-band top, the study from r²SCAN's energies, in the same gap, has (+3/0) unsettled at 0.28 eV; (0/−1) unsettled at 0.28 eV; (−1/−2) at 2.79 eV. That study's energy at a charge of −1 isn't plain r²SCAN's, whose self-interaction tends to spread a carrier. The trapped hole's energy is taken from its orbital, as calculated in the same structure without that carrier. Not all of that study's levels are settled.", "These further numbers aren't settled. By HSE06's own states, at +3, −1 and −2, (+3/−1) lies 0.62 eV above the valence-band top, and (−1/−2) lies 1.49 eV above the valence-band top."]}, "run_times": {"this_property": ["Our DFT code, r²SCAN single point (56 atoms, 12 k-points): 29 s on 4 vCPUs (AMD EPYC).", "Our DFT code, HSE06 single point with band energies (56 atoms, 8 k-points, bands at 1 k-point): 3.2 min on 32 vCPUs (AMD EPYC).", "Our DFT code, r²SCAN single point with band energies (56 atoms, 24 k-points, bands at 4 k-points): 18 s on 16 vCPUs (AMD EPYC).", "Our DFT code, r²SCAN DFPT Γ-point phonons, permittivity and Born charges with their ground state (56 atoms, 12 k-points, further k-points of its own for the field's response): 4.2 min on 16 vCPUs (AMD EPYC).", "pydefect, finite-size charge corrections, 61 runs: 2 to 4 s each on 4 vCPUs, summing to 2.4 min.", "Its runs, timed or not, include those on the perfect crystal, and the semilocal search for the defect's structures."]}}